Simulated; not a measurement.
{"formula": "Li4NiWO6", "space_group": "C2", "property": "magnetic ordering temperature, exchange couplings and magnons", "method": {"name": "r²SCAN+U (U = 2.4 eV on Ni and 3 eV on W) fit to collinear orders' energies, with a classical Monte Carlo", "program": "The DFT code and UppASD 6.0.2", "known_error": "On oxides and fluorides with a U it was mostly too low, and came within a quarter of the measured ordering temperature for 7 of 9 in our first test but only 1 of 11 in a second, where it gave 0.1 to 2 times the measured one, and it was far too high for a ferromagnetic iodide."}, "notes": ["These values belong to the calculated collinear order, which may well not be the real one, and another order would have others.", "The couplings are from the energies of collinear orders, with the relaxed crystal held. 10 runs were made, in cells of up to 24 atoms. The k-meshes have 42 to 48 points.", "The model leaves out anisotropy, which can hold a collinear order against a small gain.", "The Curie–Weiss temperature is much rougher than an ordering temperature, and can have the wrong sign where couplings compete.", "A coupling's neighbours are the number of such pairs that an atom of its first site has, on average.", "With the same couplings, quantum spins S would have mean-field and Curie–Weiss temperatures (S + 1)/S times as large as these classical ones.", "With a U the couplings and magnons may still be too strong. Classical spins order too low, which can hide that in the temperature.", "The values leave out spin–orbit coupling.", "The remaining notes are on the crystal's structure and ground state.", "In our tests on oxides of divalent Mn or Ni, the gap in r²SCAN with a U was mostly too narrow, by up to 1.8 eV.", "r²SCAN+U can choose the wrong magnetic order, or give one to a crystal that really has none."], "caution": "Some of these results are doubtful; see the notes after them.", "values": {"curie_temperature_K": null, "mean_field_temperature_K": null, "curie_weiss_temperature_K": 1.9, "model_keeps_the_order": false, "magnon_bandwidth_meV": null, "mean_spins_with_what_they_induce_μB": {"Ni": 2.0}, "chief_couplings": [{"pair": "Ni–Ni", "distance_Å": 5.09, "neighbours": 6, "J_meV": 0.11}, {"pair": "Ni–Ni", "distance_Å": 5.09, "neighbours": 2, "J_meV": 0.01}, {"pair": "Ni–Ni", "distance_Å": 5.85, "neighbours": 2, "J_meV": -0.08}, {"pair": "Ni–Ni", "distance_Å": 6.55, "neighbours": 4, "J_meV": -0.01}]}, "structure": {"cell": {"a": 5.097, "b": 8.807, "c": 5.082, "beta": 109.79}, "sites": [["Li", "2a", 0, 0, 0], ["Li", "2a", 0, 0.3191, 0], ["Li", "2a", 0, 0.6706, 0], ["Li", "2b", 0, 0.1622, 0.5], ["Ni", "2b", 0, 0.83, 0.5], ["W", "2b", 0, 0.4961, 0.5], ["O", "4c", 0.2289, 0.653, 0.7351], ["O", "4c", 0.2325, 0.4944, 0.2715], ["O", "4c", 0.2365, 0.343, 0.7343]], "relaxed_in": "r²SCAN+U (U = 2.4 eV on Ni and 3 eV on W)", "starting_structure": "a calculated one from the Open Quantum Materials Database"}, "ground_state": {"method": "r²SCAN+U", "program": "dft", "energy_above_hull_meV_per_atom": 21, "magnetic_order": "ferromagnetic", "kind_of_order_is_decided_in_this_method": false}, "notes_on_the_results": {"notes": ["They are fitted to E = −Σ J e·e over pairs of unit vectors, so a positive J favours parallel spins. There are 5 couplings, out to 6.6 Å, which take in those of longer bonds. They have as many terms as there are energies, so nothing tests the fit. One of the orders lies 0.17 meV per spin below the calculated order.", "All of one atom's couplings add up to: Ni +0.50 meV.", "Cooled in UppASD, the model ends in another collinear order, 0.17 meV per spin below this order. That gain is 40.3% of the cooled state's energy. In that state the Ni–Ni pairs at 5.09 Å that are parallel in this order have a mean cosine of +0.50, and the Ni–Ni pairs at 5.85 Å that are parallel in this order have a mean cosine of −1.00.", "In a classical Monte Carlo (UppASD) the cooled state orders at 2.4 K, against 3.2 K in mean field. Since that state isn't the collinear order that was calculated, neither of its temperatures is given as a value.", "The remaining notes are on the crystal's structure and ground state.", "The magnetic order is undecided, since the lowest states are too close to rank with confidence.", "The gap depends on the order: in r²SCAN+U and on the same k-points, another state, with opposed spins and no net moment, has a gap that is 0.17 eV wider."]}, "run_times": {"this_property": ["r²SCAN+U single point, 6 runs (24 atoms, spin-polarised): from 38 s to 56 s (both of those: 48 k-points) on 4 vCPUs (Intel Xeon), summing to 4.7 min.", "r²SCAN+U single point, 4 runs (24 atoms, 48 k-points, spin-polarised): 7 to 21 s each on 16 vCPUs, summing to 62 s.", "UppASD, classical Heisenberg Monte Carlo temperature scan with the model's ground state (1 spin and 7 couplings per cell, supercells of some thousands of spins): 20 s on 16 vCPUs (AMD EPYC).", "Together these used 41 vCPU-minutes."]}}